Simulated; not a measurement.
{"formula": "K3Na3CdBr8", "space_group": "R-3m", "property": "electric field gradients and quadrupole couplings", "method": {"name": "r²SCAN+rVV10", "program": "dft", "known_error": "In our tests on 74 crystals, 83 quadrupole couplings of various elements lay typically 10% from the measured ones, and within 25% four times in five, though small ones can be far off."}, "notes": ["The gradients are for atoms at rest. Vzz is the tensor's principal value of largest size. A coupling is the size of eQVzz/h, for the isotope's tabulated quadrupole moment Q (Stone, IAEA, INDC(NDS)-0833, 2021). A site's number counts its element's sites in the structure's order.", "The remaining notes are on the crystal's structure and ground state.", "The gap of a halide in r²SCAN+rVV10 is typically 25 to 35% too narrow, by our tests."], "values": {"sites": {"K": {"Vzz_1e21_V_per_m2": -1.25, "asymmetry": 0.11, "isotope": "39K", "quadrupole_coupling_size_MHz": 1.82, "highest_NQR_line_MHz": 0.913}, "Na": {"Vzz_1e21_V_per_m2": 0.21, "asymmetry": 0.34, "isotope": "23Na", "quadrupole_coupling_size_MHz": 0.531, "highest_NQR_line_MHz": 0.271}, "Cd": {"Vzz_1e21_V_per_m2": 0.93, "asymmetry": 0.0}, "Br1": {"Vzz_1e21_V_per_m2": 1.31, "asymmetry": 0.0, "Vzz_axis": "along c", "isotope": "79Br", "quadrupole_coupling_size_MHz": 9.75, "highest_NQR_line_MHz": 4.88}, "Br2": {"Vzz_1e21_V_per_m2": 10.9, "asymmetry": 0.12, "Vzz_axis": "towards a neighbouring Cd", "isotope": "79Br", "quadrupole_coupling_size_MHz": 81.6, "highest_NQR_line_MHz": 40.9}}}, "structure": {"cell": {"a": 8.537, "c": 22.303}, "sites": [["K", "9d", 0.5, 0, 0.5], ["Na", "9e", 0.5, 0, 0], ["Cd", "3a", 0, 0, 0], ["Br", "6c", 0, 0, 0.2593], ["Br", "18h", 0.158, 0.842, 0.0702]], "relaxed_in": "r²SCAN+rVV10", "starting_structure": "a calculated one from the Alexandria database"}, "ground_state": {"method": "r²SCAN+rVV10", "program": "dft", "energy_above_hull_meV_per_atom": 22, "magnetic_order": "none"}, "notes_on_the_results": {"notes": ["By Löwdin's projections, Br1's p orbital along the axis of Vzz holds 1.92 electrons, and the two across it 1.93 each on average; Br2's p orbital along the axis of Vzz holds 1.86 electrons, and the two across it 1.93 each on average. These counts move charge from anions to cations, so they compare only between sites with like neighbours, and to about 0.03 electron. In our tests an imbalance of under 0.2 electron followed the gradient poorly."]}, "run_times": {"this_property": ["r²SCAN+rVV10 single point with electric field gradients (15 atoms, 108 k-points): 51 s on 4 vCPUs (Intel Xeon).", "r²SCAN+rVV10 single point (15 atoms, 108 k-points): 50 s on 4 vCPUs (Intel Xeon).", "Together these used 6.7 vCPU-minutes."]}}